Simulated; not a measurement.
{"formula": "NaAlMo2O8", "space_group": "C2/c", "property": "Raman spectrum", "method": {"name": "harmonic modes at Γ, from force constants, Born charges and Raman tensors by perturbation theory in r²SCAN, with Placzek's formula for a powder's areas at 532 nm and 300 K, off resonance", "program": "The DFT code, with our own scripts for the modes, their symmetries and their areas", "known_error": "In our tests on 40 insulators, half of 110 measured Raman lines were met within 1.4%, and nine in ten within 7%; the line of largest area was the one that is measured strongest in 8 of 10 crystals (whose spectra we took from memory), and no efficiency was set against a measured one."}, "notes": ["Strongest means of largest area. Widths aren't calculated, and a narrow line may stand taller.", "Only a few kinds of bond are examined in naming a mode's motion, so it may also stretch others.", "The remaining notes are on the crystal's structure and ground state.", "In a wide-gap oxide of Ti, V, Nb, Ta, Mo or W, the gap in r²SCAN is typically 0 to 15% below the measured edge of absorption, by our tests."], "structure": {"cell": {"a": 9.636, "b": 5.238, "c": 13.313, "beta": 90.49}, "sites": [["Na", "4e", 0, 0.0755, 0.25], ["Al", "4a", 0, 0, 0], ["Mo", "8f", 0.1736, 0.4655, 0.6189], ["O", "8f", 0.0731, 0.1769, 0.6126], ["O", "8f", 0.0952, 0.3001, 0.0426], ["O", "8f", 0.1518, 0.0903, 0.4202], ["O", "8f", 0.171, 0.4172, 0.2396]], "relaxed_in": "r²SCAN", "starting_structure": "a measured one from the Crystallography Open Database"}, "values": {"lines_allowed_by_symmetry": 33, "strongest_line_cm-1": 987, "strongest_line_percent_of_area": 32, "strongest_line_efficiency_1e-9_per_cm_per_sr": 230, "total_efficiency_1e-9_per_cm_per_sr": 730, "lines": [{"frequency_cm-1": 76, "symmetry": "Bg", "area_percent_of_strongest": 3, "kinetic_energy_and_motion": "O 65%, Mo 29%"}, {"frequency_cm-1": 76, "symmetry": "Ag", "area_percent_of_strongest": 6, "kinetic_energy_and_motion": "O 49%, Mo 48%"}, {"frequency_cm-1": 91, "symmetry": "Ag", "area_percent_of_strongest": 8, "kinetic_energy_and_motion": "O 58%, Mo 32%"}, {"frequency_cm-1": 99, "symmetry": "Bg", "area_percent_of_strongest": "<1", "kinetic_energy_and_motion": "Mo 40%, O 38%, Na 22%"}, {"frequency_cm-1": 107, "symmetry": "Bg", "area_percent_of_strongest": "<1", "kinetic_energy_and_motion": "Na 42%, O 35%, Mo 23%"}, {"frequency_cm-1": 119, "symmetry": "Ag", "area_percent_of_strongest": 10, "kinetic_energy_and_motion": "O 69%, Mo 30%"}, {"frequency_cm-1": 126, "symmetry": "Bg", "area_percent_of_strongest": 2, "kinetic_energy_and_motion": "O 59%, Na 26%"}, {"frequency_cm-1": 131, "symmetry": "Ag", "area_percent_of_strongest": "<1", "kinetic_energy_and_motion": "O 62%, Mo 23%"}, {"frequency_cm-1": 163, "symmetry": "Bg", "area_percent_of_strongest": 5, "kinetic_energy_and_motion": "Mo 59%, O 35%"}, {"frequency_cm-1": 175, "symmetry": "Bg", "area_percent_of_strongest": 2, "kinetic_energy_and_motion": "O 91%"}, {"frequency_cm-1": 179, "symmetry": "Ag", "area_percent_of_strongest": 6, "kinetic_energy_and_motion": "Na 47%, O 46%"}, {"frequency_cm-1": 190, "symmetry": "Bg", "area_percent_of_strongest": "<1", "kinetic_energy_and_motion": "Na 84%"}, {"frequency_cm-1": 194, "symmetry": "Ag", "area_percent_of_strongest": 9, "kinetic_energy_and_motion": "O 46%, Mo 28%, Na 26%"}, {"frequency_cm-1": 237, "symmetry": "Ag", "area_percent_of_strongest": 9, "kinetic_energy_and_motion": "O 67%, Mo 32%"}, {"frequency_cm-1": 263, "symmetry": "Bg", "area_percent_of_strongest": 1, "kinetic_energy_and_motion": "O 68%, Mo 23%"}, {"frequency_cm-1": 338, "symmetry": "Bg", "area_percent_of_strongest": "<1", "kinetic_energy_and_motion": "O 76%, Mo 24%"}, {"frequency_cm-1": 352, "symmetry": "Ag", "area_percent_of_strongest": 7, "kinetic_energy_and_motion": "O 80%, Mo 20%"}, {"frequency_cm-1": 356, "symmetry": "Ag", "area_percent_of_strongest": 13, "kinetic_energy_and_motion": "O 84%, Mo 16%"}, {"frequency_cm-1": 362, "symmetry": "Bg", "area_percent_of_strongest": 2, "kinetic_energy_and_motion": "O 85%"}, {"frequency_cm-1": 383, "symmetry": "Ag", "area_percent_of_strongest": 28, "kinetic_energy_and_motion": "O 99%"}, {"frequency_cm-1": 386, "symmetry": "Bg", "area_percent_of_strongest": 17, "kinetic_energy_and_motion": "O 100%"}, {"frequency_cm-1": 392, "symmetry": "Ag", "area_percent_of_strongest": 12, "kinetic_energy_and_motion": "O 98%"}, {"frequency_cm-1": 397, "symmetry": "Bg", "area_percent_of_strongest": 5, "kinetic_energy_and_motion": "O 98%"}, {"frequency_cm-1": 423, "symmetry": "Ag", "area_percent_of_strongest": 5, "kinetic_energy_and_motion": "O 99%"}, {"frequency_cm-1": 428, "symmetry": "Bg", "area_percent_of_strongest": 7, "kinetic_energy_and_motion": "O 98%"}, {"frequency_cm-1": 775, "symmetry": "Bg", "area_percent_of_strongest": 1, "kinetic_energy_and_motion": "O 80%, Mo 20%; stretches Mo–O"}, {"frequency_cm-1": 777, "symmetry": "Ag", "area_percent_of_strongest": 1, "kinetic_energy_and_motion": "O 80%, Mo 20%; stretches Mo–O"}, {"frequency_cm-1": 818, "symmetry": "Ag", "area_percent_of_strongest": 5, "kinetic_energy_and_motion": "O 81%, Mo 19%; stretches Mo–O"}, {"frequency_cm-1": 818, "symmetry": "Bg", "area_percent_of_strongest": 3, "kinetic_energy_and_motion": "O 81%, Mo 19%; stretches Mo–O"}, {"frequency_cm-1": 950, "symmetry": "Ag", "area_percent_of_strongest": 32, "kinetic_energy_and_motion": "O 82%, Mo 18%; stretches Mo–O"}, {"frequency_cm-1": 982, "symmetry": "Bg", "area_percent_of_strongest": 8, "kinetic_energy_and_motion": "O 84%, Mo 16%; stretches Mo–O"}, {"frequency_cm-1": 987, "symmetry": "Ag", "area_percent_of_strongest": 100, "kinetic_energy_and_motion": "O 98%; stretches Mo–O"}, {"frequency_cm-1": 988, "symmetry": "Bg", "area_percent_of_strongest": 2, "kinetic_energy_and_motion": "O 97%; stretches Mo–O"}], "optical_modes_by_where_symmetry_allows_them": {"Raman": "16Ag + 17Bg", "infrared": "18Au + 18Bu"}, "mean_electronic_permittivity": 3.14}, "ground_state": {"method": "r²SCAN", "program": "dft", "energy_above_hull_meV_per_atom": 0, "magnetic_order": "none"}, "notes_on_the_results": {"notes": ["In the vibration at 987 cm⁻¹, with the largest move of an atom taken as 0.1 Å, the first-order changes of length include +0.02 to +0.11 Å for Mo–O (1.72 to 1.80 Å long, and changing most at 1.76), −0.10 to −0.05 Å for Al–O (1.88 to 1.90 Å long, and changing most at 1.90) and −0.02 to −0.01 Å for Na–O (2.37 to 2.69 Å long, and changing most at 2.37).", "For the three strongest lines, the sites with at least 15% of the kinetic energy are: O2 (48%), O3 (28%) and O1 (19%) in the Ag line at 987 cm⁻¹; O4 (79%) and Mo (18%) in the Ag line at 950 cm⁻¹; O2 (44%) and O1 (35%) in the Ag line at 383 cm⁻¹. An element's sites are numbered in the structure's order.", "A separate calculation of its harmonic spectrum, by frozen waves, found no imaginary mode at its own wavevectors."]}, "run_times": {"this_property": ["r²SCAN DFPT Γ-point phonons, permittivity and Born charges with their ground state (24 atoms, 30 k-points, further k-points of its own for the field's response): 43 s on 16 vCPUs (AMD EPYC).", "r²SCAN DFPT Raman tensors and χ⁽²⁾ with their ground state (24 atoms, 18 k-points, 32-point k-mesh for the density and further k-points of its own for the field's response): 82 s on 16 vCPUs (Intel Xeon).", "Together these used 33 vCPU-minutes."]}}